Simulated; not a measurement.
{"formula": "Sr4Ga3Al", "space_group": "Pmm2", "property": "electric field gradients and quadrupole couplings", "method": {"name": "r²SCAN", "program": "dft", "known_error": "In our tests on 74 crystals, 83 quadrupole couplings of various elements lay typically 10% from the measured ones, and within 25% four times in five, though small ones can be far off."}, "notes": ["The gradients are for atoms at rest. Vzz is the tensor's principal value of largest size. A coupling is the size of eQVzz/h, for the isotope's tabulated quadrupole moment Q (Stone, IAEA, INDC(NDS)-0833, 2021). A site's number counts its element's sites in the structure's order."], "caution": "Some of these results are doubtful; see the notes after them.", "values": {"sites": {"Sr1": {"Vzz_1e21_V_per_m2": 0.39, "asymmetry": 0.39, "isotope": "87Sr", "quadrupole_coupling_size_MHz": 2.89, "highest_NQR_line_MHz": 0.475}, "Sr2": {"Vzz_1e21_V_per_m2": 0.24, "asymmetry": 0.62, "isotope": "87Sr", "quadrupole_coupling_size_MHz": 1.78, "highest_NQR_line_MHz": 0.287}, "Sr3": {"Vzz_1e21_V_per_m2": -0.57, "asymmetry": 0.17, "isotope": "87Sr", "quadrupole_coupling_size_MHz": 4.2, "highest_NQR_line_MHz": 0.698}, "Sr4": {"Vzz_1e21_V_per_m2": 0.25, "asymmetry": 0.81, "isotope": "87Sr", "quadrupole_coupling_size_MHz": 1.85, "highest_NQR_line_MHz": 0.291}, "Ga1": {"Vzz_1e21_V_per_m2": -3.52, "asymmetry": 0.58, "isotope": "69Ga", "quadrupole_coupling_size_MHz": 14.6, "highest_NQR_line_MHz": 7.67}, "Ga2": {"Vzz_1e21_V_per_m2": -4.31, "asymmetry": 0.2, "isotope": "69Ga", "quadrupole_coupling_size_MHz": 17.8, "highest_NQR_line_MHz": 8.97}, "Ga3": {"Vzz_1e21_V_per_m2": -3.01, "asymmetry": 0.48, "isotope": "69Ga", "quadrupole_coupling_size_MHz": 12.4, "highest_NQR_line_MHz": 6.46}, "Al": {"Vzz_1e21_V_per_m2": -1.33, "asymmetry": 0.16, "Vzz_axis": "along a", "isotope": "27Al", "quadrupole_coupling_size_MHz": 4.73, "highest_NQR_line_MHz": 1.41}}}, "structure": {"cell": {"a": 4.449, "b": 4.852, "c": 11.795}, "sites": [["Sr", "1a", 0, 0, 0], ["Sr", "1b", 0, 0.5, 0.4982], ["Sr", "1c", 0.5, 0, 0.7113], ["Sr", "1d", 0.5, 0.5, 0.2196], ["Ga", "1a", 0, 0, 0.302], ["Ga", "1b", 0, 0.5, 0.7963], ["Ga", "1c", 0.5, 0, 0.4153], ["Al", "1d", 0.5, 0.5, 0.9107]], "relaxed_in": "r²SCAN", "starting_structure": "a calculated one from the Alexandria database"}, "ground_state": {"method": "r²SCAN", "program": "dft", "energy_above_hull_meV_per_atom": 34, "magnetic_order": "none"}, "notes_on_the_results": {"notes": ["By Löwdin's projections, Al's p orbital along the axis of Vzz holds 0.73 electrons, and the two across it 0.81 each on average. These counts move charge from anions to cations, so they compare only between sites with like neighbours, and to about 0.03 electron. In our tests an imbalance of under 0.2 electron followed the gradient poorly.", "At Sr1, Sr2, Sr3, Sr4, Ga1, Ga2 and Ga3, a coarser mesh of k-points may change the gradient by up to a quarter, or by 0.04 × 10²¹ V/m² where it is small.", "Where the asymmetry is near 1, Vzz's sign and axis say little."]}, "run_times": {"this_property": ["r²SCAN single point with electric field gradients, 2 runs (8 atoms): 17 s (720 k-points) and 28 s (1,560 k-points) on 16 vCPUs (AMD EPYC).", "r²SCAN single point (8 atoms, 336 k-points): 41 s on 4 vCPUs (AMD EPYC).", "Together these used 15 vCPU-minutes."]}}